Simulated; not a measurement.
{"formula": "HfNb3Co8", "space_group": "R3m", "property": "magnetic ground state among collinear orders", "method": {"name": "r²SCAN", "program": "dft", "known_error": "On metals of V to Ni other than oxides and halides in our tests, it told rightly whether a magnet has a net moment or is an antiferromagnet in 82 of 96, made strong magnets' net moments 14% too large on average, and gave moments to 13 of 22 that have no magnetic order. Its competing phases and elements may have used any of our builds. Put on one zero, their energies agreed within 0.13 meV per atom in nine of ten, but about one magnetic run in fifty ended in another state."}, "notes": ["The moments are spins alone, and a site's is that within a sphere whose radius is about 0.4 of its atom's shortest bond.", "A label such as Nb1 counts that element's sites, in the structure's order.", "The values with spin–orbit coupling rest on a further run, with no atom moved and the spins started along c. All the others leave it out.", "The polarisation is averaged over about 0.1 eV.", "Moments that are too large can reverse the polarisation's sign, as they do in iron.", "r²SCAN puts the magnetic metals Cr, Fe and Co too low in energy beside many of their compounds, so one that has been made can seem unstable, most of all where that element is among its competing phases.", "In our tests r²SCAN made most magnetic metals' net moments too large, a few by over half. A weak moment can be several times too large, and even a large one may not be real."], "caution": "Some of these results are doubtful; see the notes after them.", "structure": {"cell": {"a": 4.812, "c": 23.603}, "sites": [["Hf", "3a", 0, 0, 0], ["Nb", "3a", 0, 0, 0.1267], ["Nb", "3a", 0, 0, 0.4977], ["Nb", "3a", 0, 0, 0.6181], ["Co", "3a", 0, 0, 0.3116], ["Co", "3a", 0, 0, 0.8111], ["Co", "9b", 0.167, 0.833, 0.8949], ["Co", "9b", 0.1668, 0.8332, 0.3944]], "relaxed_in": "r²SCAN", "starting_structure": "a calculated one, made by putting other elements into a structure from the Materials Project or the Crystallography Open Database and relaxing it with the learned potential PET-OMat"}, "values": {"magnetic_order": "ferromagnetic", "kind_of_order_is_decided_in_this_method": true, "net_moment_μB_per_formula_unit": 11.67, "magnetisation_T": 0.86, "site_moments_μB": {"Hf": -0.22, "Nb1": 0.22, "Nb2": 0.37, "Co1": 1.45, "Co2": 1.65, "Co3": 1.53, "Co4": 1.51}, "spin_polarisation_at_fermi_level_percent": 16, "with_spin_orbit": {"sizes_of_spin_moments_μB": {"Hf": 0.22, "Nb": {"from": 0.02, "to": 0.38}, "Co": {"from": 1.45, "to": 1.65}}, "net_spin_moment_μB_per_formula_unit": 11.69}, "without_it_on_the_same_k_points": {"sizes_of_spin_moments_μB": {"Hf": 0.22, "Nb": {"from": 0.02, "to": 0.38}, "Co": {"from": 1.46, "to": 1.66}}, "net_spin_moment_μB_per_formula_unit": 11.71}, "list_of_orders": [{"order": "parallel spins", "energy_meV_per_magnetic_atom": 0}, {"order": "spins opposed in none of the Co1–Co4 pairs at 2.40 Å, all of the Co1–Co3 pairs at 2.41 Å, none of the Co2–Co4 pairs at 2.41 Å and none of the Co2–Co3 pairs at 2.42 Å", "energy_meV_per_magnetic_atom": 24}, {"order": "spins opposed in none of the Co1–Co4 pairs at 2.40 Å, none of the Co1–Co3 pairs at 2.41 Å, all of the Co2–Co4 pairs at 2.41 Å and none of the Co2–Co3 pairs at 2.42 Å", "energy_meV_per_magnetic_atom": 39}, {"order": "spins opposed in all of the Co1–Co4 pairs at 2.40 Å, none of the Co1–Co3 pairs at 2.41 Å, none of the Co2–Co4 pairs at 2.41 Å and none of the Co2–Co3 pairs at 2.42 Å", "energy_meV_per_magnetic_atom": 45}]}, "ground_state": {"method": "r²SCAN", "program": "dft", "energy_above_hull_meV_per_atom": 42}, "notes_on_the_results": {"notes": ["By their coarse meshes of k-points, the list's energies can be several meV off.", "This is the lowest state found from 21 collinear starts. The list's distances and energies, per Co, are from rougher runs with fewer k-points, on the structure relaxed from parallel spins. With the two compared states relaxed and with the full k-points, the best other state of short period (spins opposed in none of the Co1–Co4 pairs at 2.40 Å, none of Co1–Co3 at 2.41 Å, all of Co2–Co4 at 2.41 Å and all of Co2–Co3 at 2.42 Å) lies 31 meV per Co higher. An order that turns over less often, as with two layers up and two down, or unevenly, as with one spin in four, lies closer to parallel spins, at +21 meV per Co with the full k-points, but isn't counted as the best other state. The list leaves out further states, from +43 up.", "The best other state, which lay at +48 meV per Co in the rougher runs, has relaxed into a structure that differs from the ground state's by a strain of up to 3.1% and shifts of up to 0.07 Å. A start with parallel spins that is relaxed from there reaches no clearly lower form."]}}